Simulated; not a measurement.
{"formula": "Ba2Yb(BO3)2Cl", "space_group": "P2_1/m", "property": "a calculation that gave no result", "of": {"calculation": "an absorption spectrum", "settings": {"gap": "HSE06", "wavelength": 589, "thickness": 500}}, "method": {"name": "an absorption spectrum, for the crystal as relaxed in r²SCAN", "program": "dft"}, "notes": ["The remaining notes are on the crystal's structure and ground state.", "r²SCAN binds trivalent Yb too weakly, by about 0.6 eV for each Yb atom beyond its usual error, and divalent YbCl₂ by 0.4, in our tests against measurement. It also puts Yb's filled 4f levels too high, which narrows the gap of a compound of divalent Yb or closes it.", "Beside the open 4f shell of trivalent Ce, Eu or Yb, the gap in r²SCAN usually opens at the 4f levels, and was 4 to 8 times too narrow in our tests on five oxides.", "With spin–orbit coupling a gap in r²SCAN is usually too narrow, so it needn't be nearer the real one than the gap without.", "r²SCAN can choose the wrong magnetic order, or give one to a crystal that really has none."], "caution": "The crystal's structure or ground state is in some doubt; see the notes after the results.", "structure": {"cell": {"a": 6.399, "b": 5.275, "c": 11.246, "beta": 96.25}, "sites": [["Ba", "2e", 0.0915, 0.25, 0.2042], ["Ba", "2e", 0.3441, 0.25, 0.5767], ["Yb", "2e", 0.3477, 0.25, 0.9145], ["B", "2e", 0.6231, 0.25, 0.2715], ["B", "2e", 0.7885, 0.25, 0.9287], ["O", "2e", 0.4769, 0.25, 0.3522], ["O", "2e", 0.9938, 0.25, 0.91], ["O", "4f", 0.2917, 0.5263, 0.7657], ["O", "4f", 0.3276, 0.5297, 0.0653], ["Cl", "2e", 0.8517, 0.25, 0.5873]], "relaxed_in": "r²SCAN", "starting_structure": "a measured one from the Crystallography Open Database"}, "ground_state": {"method": "r²SCAN", "program": "dft", "energy_above_hull_meV_per_atom": 0, "magnetic_order": "ferromagnetic", "kind_of_order_is_decided_in_this_method": false}, "notes_on_the_results": {"notes": ["The electrons settled in another state when the spectrum was calculated.", "The remaining notes are on the crystal's structure and ground state.", "The magnetic order is undecided, since the lowest states are too close to rank with confidence.", "The gap depends on the order: in r²SCAN and on the same k-points, another state, with opposed spins and no net moment, has a gap that is 0.15 eV wider."]}, "run_times": {"this_calculation": ["r²SCAN single point with independent-particle optics (24 atoms, 120 k-points, 108 empty bands, spin-polarised): 21 min on 16 vCPUs (AMD EPYC)."]}}